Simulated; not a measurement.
{"formula": "V3O2F6", "space_group": "P-1", "property": "Bader charges", "method": {"name": "r²SCAN+U (U = 1 eV on V), with Bader's analysis of the density", "program": "our DFT code", "known_error": "In our tests on over 100 crystals, our DFT code's and VASP's mean charges of an element differed by 0.01 e in the median, and by about 0.3 e at most, in perchlorates, where our DFT code's match a calculation with all the electrons."}, "notes": ["Sites are numbered by element in the order of the structure's list, and are given only where an element's atoms differ by 0.05 e or more.", "A Bader charge is not an oxidation state: in a salt it's usually smaller, and in an alloy it also counts how the atoms share the space.", "Our own script averages the atoms' charges, and gives any maximum of the density on a bond between two like atoms of a non-metal or metalloid to those atoms.", "The remaining notes are on the crystal's structure and ground state.", "In our tests on five chlorides and bromides, the gap in r²SCAN with a U was up to 1.5 eV too narrow. We have tested no fluoride, whose gap may be several eV too narrow.", "r²SCAN+U can choose the wrong magnetic order, or give one to a crystal that really has none."], "structure": {"cell": {"a": 4.663, "b": 5.412, "c": 10.187, "alpha": 83.27, "beta": 89.55, "gamma": 90.01}, "sites": [["V", "1a", 0, 0, 0], ["V", "1f", 0.5, 0, 0.5], ["V", "2i", 0.0152, 0.762, 0.743], ["V", "2i", 0.4748, 0.7724, 0.247], ["O", "2i", 0.1988, 0.96, 0.1773], ["O", "2i", 0.3162, 0.979, 0.6761], ["F", "2i", 0.1616, 0.7223, 0.9237], ["F", "2i", 0.1836, 0.2006, 0.4239], ["F", "2i", 0.2274, 0.4676, 0.6974], ["F", "2i", 0.2902, 0.4695, 0.194], ["F", "2i", 0.312, 0.1951, 0.9217], ["F", "2i", 0.323, 0.7146, 0.421]], "relaxed_in": "r²SCAN+U (U = 1 eV on V)", "starting_structure": "a calculated one from the Materials Project"}, "values": {"mean_charges_e": {"V": 2.17, "O": -1.13, "F": -0.71}, "charges_of_unlike_sites_e": {"V1": 2.13, "V2": 2.07, "V3": 2.12, "V4": 2.29, "O1": -1.09, "O2": -1.16}, "mean_basin_volumes_Å3": {"V": 7.5, "O": 12.7, "F": 13.3}}, "ground_state": {"method": "r²SCAN+U", "program": "our DFT code", "energy_above_hull_meV_per_atom": 25, "magnetic_order": "ferromagnetic"}, "run_times": {"this_property": ["Our DFT code, r²SCAN+U single point with Bader charges (22 atoms, 192 k-points, spin-polarised): 1.8 min on 16 vCPUs (AMD EPYC)."]}}